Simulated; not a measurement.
{"formula": "Ba3SbP", "space_group": "P2_1/c", "property": "infrared spectrum", "method": {"name": "r²SCAN+rVV10, from the harmonic vibrations at Γ and the Born charges, with the response to a field in r²SCAN", "program": "dft", "known_error": "In our tests of r²SCAN on 200 measured infrared and Raman lines of 41 crystals, half of the frequencies were within 1.6% and nine in ten within 7%, soft ones worst, but no intensity was compared with a measurement."}, "notes": ["By symmetry, the optical modes are 15Ag + 15Bg, seen in Raman spectra alone; and 14Au + 13Bu, seen in infrared spectra alone.", "Only a few kinds of bond are examined in naming a mode's motion, so it may also stretch others.", "The lines are at their harmonic, transverse frequencies. Stability away from Γ wasn't calculated. Intensities are areas, averaged over directions and for a mole of the formula as it's written. A relative one has the largest as 100, and is null where symmetry forbids the line. Brackets give the direction of the field that is absorbed. Only the main shares of the kinetic energy are given.", "The values leave out spin–orbit coupling.", "The remaining notes are on the crystal's structure and ground state.", "Without spin–orbit coupling, a narrow gap in r²SCAN+rVV10 of a compound of Sb, Te, Hg or Tl can be too wide as well as too narrow."], "values": {"infrared_active_lines": 27, "strongest_line_cm-1": 204, "its_intensity_km_per_mol": 560, "total_intensity_km_per_mol": 1988, "highest_polar_longitudinal_frequency_cm-1": 244, "lines": [{"frequency_cm-1": 42, "symmetry": "Bu (⊥ b)", "relative_intensity": 2, "raman_active": false, "kinetic_energy": "Ba 76%"}, {"frequency_cm-1": 44, "symmetry": "Ag", "relative_intensity": null, "raman_active": true, "kinetic_energy": "Ba 89%"}, {"frequency_cm-1": 46, "symmetry": "Bg", "relative_intensity": null, "raman_active": true, "kinetic_energy": "Ba 82%"}, {"frequency_cm-1": 48, "symmetry": "Au (∥ b)", "relative_intensity": 0, "raman_active": false, "kinetic_energy": "Ba 75%, Sb 23%"}, {"frequency_cm-1": 49, "symmetry": "Ag", "relative_intensity": null, "raman_active": true, "kinetic_energy": "Ba 82%, Sb 18%"}, {"frequency_cm-1": 51, "symmetry": "Au (∥ b)", "relative_intensity": 0, "raman_active": false, "kinetic_energy": "Ba 86%"}, {"frequency_cm-1": 53, "symmetry": "Bg", "relative_intensity": null, "raman_active": true, "kinetic_energy": "Ba 86%"}, {"frequency_cm-1": 54, "symmetry": "Ag", "relative_intensity": null, "raman_active": true, "kinetic_energy": "Ba 85%"}, {"frequency_cm-1": 56, "symmetry": "Ag", "relative_intensity": null, "raman_active": true, "kinetic_energy": "Ba 91%"}, {"frequency_cm-1": 57, "symmetry": "Bu (⊥ b)", "relative_intensity": 0, "raman_active": false, "kinetic_energy": "Ba 94%"}, {"frequency_cm-1": 57, "symmetry": "Bg", "relative_intensity": null, "raman_active": true, "kinetic_energy": "Ba 94%"}, {"frequency_cm-1": 58, "symmetry": "Au (∥ b)", "relative_intensity": 0, "raman_active": false, "kinetic_energy": "Ba 91%"}, {"frequency_cm-1": 62, "symmetry": "Ag", "relative_intensity": null, "raman_active": true, "kinetic_energy": "Ba 93%"}, {"frequency_cm-1": 63, "symmetry": "Bg", "relative_intensity": null, "raman_active": true, "kinetic_energy": "Ba 97%"}, {"frequency_cm-1": 67, "symmetry": "Bu (⊥ b)", "relative_intensity": 2, "raman_active": false, "kinetic_energy": "Ba 92%"}, {"frequency_cm-1": 67, "symmetry": "Ag", "relative_intensity": null, "raman_active": true, "kinetic_energy": "Ba 61%, Sb 39%"}, {"frequency_cm-1": 68, "symmetry": "Au (∥ b)", "relative_intensity": 0, "raman_active": false, "kinetic_energy": "Ba 96%"}, {"frequency_cm-1": 70, "symmetry": "Bg", "relative_intensity": null, "raman_active": true, "kinetic_energy": "Ba 67%, Sb 33%"}, {"frequency_cm-1": 72, "symmetry": "Au (∥ b)", "relative_intensity": 2, "raman_active": false, "kinetic_energy": "Ba 65%, Sb 34%"}, {"frequency_cm-1": 75, "symmetry": "Au (∥ b)", "relative_intensity": 0, "raman_active": false, "kinetic_energy": "Ba 79%, Sb 21%"}, {"frequency_cm-1": 76, "symmetry": "Ag", "relative_intensity": null, "raman_active": true, "kinetic_energy": "Ba 86%"}, {"frequency_cm-1": 77, "symmetry": "Bg", "relative_intensity": null, "raman_active": true, "kinetic_energy": "Ba 89%"}, {"frequency_cm-1": 78, "symmetry": "Bu (⊥ b)", "relative_intensity": 0, "raman_active": false, "kinetic_energy": "Ba 80%, Sb 17%"}, {"frequency_cm-1": 81, "symmetry": "Bu (⊥ b)", "relative_intensity": 2, "raman_active": false, "kinetic_energy": "Ba 91%"}, {"frequency_cm-1": 81, "symmetry": "Bg", "relative_intensity": null, "raman_active": true, "kinetic_energy": "Ba 79%, Sb 18%"}, {"frequency_cm-1": 84, "symmetry": "Au (∥ b)", "relative_intensity": 3, "raman_active": false, "kinetic_energy": "Ba 76%, Sb 23%"}, {"frequency_cm-1": 85, "symmetry": "Ag", "relative_intensity": null, "raman_active": true, "kinetic_energy": "Sb 59%, Ba 40%"}, {"frequency_cm-1": 90, "symmetry": "Bg", "relative_intensity": null, "raman_active": true, "kinetic_energy": "Ba 50%, Sb 49%"}, {"frequency_cm-1": 91, "symmetry": "Ag", "relative_intensity": null, "raman_active": true, "kinetic_energy": "Ba 90%"}, {"frequency_cm-1": 93, "symmetry": "Bu (⊥ b)", "relative_intensity": 14, "raman_active": false, "kinetic_energy": "Ba 81%"}, {"frequency_cm-1": 93, "symmetry": "Au (∥ b)", "relative_intensity": 13, "raman_active": false, "kinetic_energy": "Sb 55%, Ba 44%"}, {"frequency_cm-1": 97, "symmetry": "Bu (⊥ b)", "relative_intensity": 3, "raman_active": false, "kinetic_energy": "Sb 57%, Ba 39%"}, {"frequency_cm-1": 98, "symmetry": "Au (∥ b)", "relative_intensity": 3, "raman_active": false, "kinetic_energy": "Ba 72%, Sb 24%"}, {"frequency_cm-1": 101, "symmetry": "Ag", "relative_intensity": null, "raman_active": true, "kinetic_energy": "Ba 61%, Sb 31%"}, {"frequency_cm-1": 101, "symmetry": "Bg", "relative_intensity": null, "raman_active": true, "kinetic_energy": "Ba 54%, Sb 45%"}, {"frequency_cm-1": 102, "symmetry": "Au (∥ b)", "relative_intensity": 0, "raman_active": false, "kinetic_energy": "Ba 71%, Sb 28%"}, {"frequency_cm-1": 103, "symmetry": "Bu (⊥ b)", "relative_intensity": 21, "raman_active": false, "kinetic_energy": "Ba 53%, Sb 46%"}, {"frequency_cm-1": 105, "symmetry": "Bg", "relative_intensity": null, "raman_active": true, "kinetic_energy": "Ba 60%, Sb 38%"}, {"frequency_cm-1": 106, "symmetry": "Bu (⊥ b)", "relative_intensity": 26, "raman_active": false, "kinetic_energy": "Sb 61%, Ba 35%"}, {"frequency_cm-1": 110, "symmetry": "Ag", "relative_intensity": null, "raman_active": true, "kinetic_energy": "Ba 52%, Sb 46%"}, {"frequency_cm-1": 112, "symmetry": "Au (∥ b)", "relative_intensity": 0, "raman_active": false, "kinetic_energy": "Sb 50%, Ba 49%"}, {"frequency_cm-1": 114, "symmetry": "Bg", "relative_intensity": null, "raman_active": true, "kinetic_energy": "Ba 58%, Sb 40%"}, {"frequency_cm-1": 114, "symmetry": "Bu (⊥ b)", "relative_intensity": 13, "raman_active": false, "kinetic_energy": "Ba 66%, Sb 19%, P 15%"}, {"frequency_cm-1": 115, "symmetry": "Ag", "relative_intensity": null, "raman_active": true, "kinetic_energy": "Ba 51%, Sb 44%"}, {"frequency_cm-1": 121, "symmetry": "Bg", "relative_intensity": null, "raman_active": true, "kinetic_energy": "Ba 66%, Sb 33%"}, {"frequency_cm-1": 122, "symmetry": "Bu (⊥ b)", "relative_intensity": 30, "raman_active": false, "kinetic_energy": "P 54%, Ba 34%", "motion": "stretches Ba–P"}, {"frequency_cm-1": 126, "symmetry": "Ag", "relative_intensity": null, "raman_active": true, "kinetic_energy": "P 87%", "motion": "stretches Ba–P"}, {"frequency_cm-1": 136, "symmetry": "Au (∥ b)", "relative_intensity": 73, "raman_active": false, "kinetic_energy": "P 85%", "motion": "stretches Ba–P"}, {"frequency_cm-1": 144, "symmetry": "Bg", "relative_intensity": null, "raman_active": true, "kinetic_energy": "P 92%", "motion": "stretches Ba–P"}, {"frequency_cm-1": 172, "symmetry": "Bu (⊥ b)", "relative_intensity": 26, "raman_active": false, "kinetic_energy": "P 92%", "motion": "stretches Ba–P"}, {"frequency_cm-1": 188, "symmetry": "Ag", "relative_intensity": null, "raman_active": true, "kinetic_energy": "P 91%", "motion": "stretches Ba–P"}, {"frequency_cm-1": 190, "symmetry": "Bg", "relative_intensity": null, "raman_active": true, "kinetic_energy": "P 93%", "motion": "stretches Ba–P"}, {"frequency_cm-1": 196, "symmetry": "Au (∥ b)", "relative_intensity": 13, "raman_active": false, "kinetic_energy": "P 94%", "motion": "stretches Ba–P"}, {"frequency_cm-1": 204, "symmetry": "Bu (⊥ b)", "relative_intensity": 100, "raman_active": false, "kinetic_energy": "P 94%", "motion": "stretches Ba–P"}, {"frequency_cm-1": 211, "symmetry": "Au (∥ b)", "relative_intensity": 5, "raman_active": false, "kinetic_energy": "P 96%", "motion": "stretches Ba–P"}, {"frequency_cm-1": 217, "symmetry": "Ag", "relative_intensity": null, "raman_active": true, "kinetic_energy": "P 96%", "motion": "stretches Ba–P"}, {"frequency_cm-1": 232, "symmetry": "Bg", "relative_intensity": null, "raman_active": true, "kinetic_energy": "P 97%", "motion": "stretches Ba–P"}]}, "structure": {"cell": {"a": 9.634, "b": 8.948, "c": 9.319, "beta": 100.26}, "sites": [["Ba", "4e", 0.0464, 0.0005, 0.2192], ["Ba", "4e", 0.2602, 0.6109, 0.0783], ["Ba", "4e", 0.3718, 0.2082, 0.9793], ["Sb", "4e", 0.4062, 0.5654, 0.7628], ["P", "4e", 0.0636, 0.216, 0.5159]], "relaxed_in": "r²SCAN+rVV10", "starting_structure": "a calculated one from the Alexandria database"}, "ground_state": {"method": "r²SCAN+rVV10", "program": "dft", "energy_above_hull_meV_per_atom": 29, "magnetic_order": "none"}, "notes_on_the_results": {"notes": ["The Born charges, as means over directions and each element's atoms, are 2.35 for Ba, −3.27 for Sb and −3.77 for P. A line's dipole needn't follow from the mean Born charges, since their principal values run from 1.57 to 3.13 for Ba."]}, "run_times": {"this_property": ["r²SCAN+rVV10 finite-difference Γ-point phonons with their ground state (20 atoms, 36 k-points): 12 min on 16 vCPUs (Intel Xeon).", "r²SCAN DFPT permittivity and Born charges with their ground state (20 atoms, 36 k-points, further k-points of its own for the field's response): 3.2 min on 16 vCPUs (Intel Xeon).", "Together these used 4.1 vCPU-hours."]}}